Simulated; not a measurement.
{"formula": "SrNi2Ga2", "space_group": "I4/mmm", "property": "orbital make-up of the electronic states", "method": {"name": "r²SCAN, with Löwdin's projections of the states", "program": "our DFT code", "known_error": "In our tests on 61 crystals, our DFT code and VASP agreed within 0.05 eV on a centre and 1 point on a share nine times in ten, but another choice of orbitals often changes a share by 10 to 60% of itself, and typically moves a centre by 0.1 eV, or by 0.3 for an early metal's d and 0.7 for a metal's p."}, "notes": ["Our DFT code projects the states on free atoms' orbitals, made orthogonal by Löwdin's method, and our own script averages over energy, so counts and shares are approximate.", "A shell's centre is the mean energy of the middle 80% of its filled states, over all its element's atoms, and its marks are the means around their 10% and 90% points. Its count includes its share of the bonds, so a formally empty shell has one too.", "Energies are from the Fermi level, and states are counted down to −12 eV, or −17 for Ga 4s and Ga 4p. A shell may have gaps between its marks, so its centre is a mean and needn't be a level. Weight in a distant band can pull a mark far out, and the centre too.", "Densities of states are of both spins, and are converged to about 5%, except beside narrow peaks and in dips. Those at the Fermi level are averaged over about 0.1 eV, so beside a steep edge they take in its tail.", "The rest of the states lies in shells that aren't named, such as most elements' outer s, or in no orbital, as between the atoms. Most metals' empty p shells aren't projected on, so their neighbours' counts and shares take in part of that weight.", "The empty d shell of Sr is projected on for the shares, and not for the counts.", "The d shell of Sr is wide enough to take in part of the neighbours' states, so its weight at the Fermi level can be too high."], "caution": "The crystal's structure or ground state is in some doubt; see the notes after the results.", "values": {"filled_shells": {"Ni 3d": {"electrons_per_atom": 8.9, "centre_eV": -1.84, "lower_mark_eV": -2.9, "upper_mark_eV": -1.0}, "Ga 4s": {"electrons_per_atom": 1.4, "centre_eV": -6.48, "lower_mark_eV": -8.2, "upper_mark_eV": -2.4}, "Ga 4p": {"electrons_per_atom": 2.6, "centre_eV": -2.43, "lower_mark_eV": -5.2, "upper_mark_eV": -0.4}}, "states_at_the_fermi_level_per_eV_per_atom": 0.68, "mean_states_per_eV_per_atom_in_ranges_from_the_fermi_level": {"−1.5 to 0 eV": 0.97, "−0.3 to 0 eV": 0.84, "0 to 0.3 eV": 0.58, "0 to 1.5 eV": 0.5}, "shares_at_the_fermi_level_percent": {"Ni 3d": 45, "Ga 4p": 33, "Sr 4d": 12, "Ga 4s": 3, "the rest": 7}, "states_at_the_fermi_level_per_eV_per_atom_of_its_element": {"Sr 4d": 0.41, "Ni 3d": 0.77, "Ga 4s": 0.05, "Ga 4p": 0.56}}, "structure": {"cell": {"a": 4.151, "c": 10.547}, "sites": [["Sr", "2a", 0, 0, 0], ["Ni", "4d", 0, 0.5, 0.25], ["Ga", "4e", 0, 0, 0.357]], "relaxed_in": "r²SCAN", "starting_structure": "a calculated one from the Open Quantum Materials Database"}, "ground_state": {"method": "r²SCAN", "program": "our DFT code", "energy_above_hull_meV_per_atom": 49, "magnetic_order": "none"}, "notes_on_the_results": {"notes": ["Within 1.5 eV of the Fermi level the density of states, per eV and atom and averaged over about 0.1 eV, is highest (3.09) at the lower end of that range. Within 1.5 eV of the Fermi level it is lowest (0.21) at −0.75 eV.", "The remaining notes are on the crystal's structure and ground state.", "Another structure of this formula, one from Alexandria in space group Fddd, lies 18 meV per atom below the crystal."]}, "run_times": {"this_property": ["Our DFT code, r²SCAN single point with density of states, 2 runs (5 atoms, 9×9×9 k-mesh, 17×17×17 k-mesh for the density of states): 21 to 38 s each on 4 vCPUs.", "Of these, the runs added for the analysis of the shells (methods run: r²SCAN) used 84 vCPU-seconds.", "Of these, the runs added for the analysis of the Fermi level (methods run: r²SCAN) used 2.5 vCPU-minutes.", "A calculation may also rest on runs that weren't added for it."]}}